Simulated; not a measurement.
{"formula": "TmFeO3", "space_group": "Pnma", "property": "the electronic and static permittivities, Born charges and optical vibrations at Γ", "method": {"name": "the dielectric response, starting from the crystal as relaxed in RPBE", "program": "our DFT code", "run_in": "RPBE", "as_run": ["Our DFT code calculated the response to a field and the vibrations at Γ by perturbation theory in RPBE, for the relaxed crystal, in its magnetic order."], "by_quantity": ["birefringence: RPBE, of the electrons alone, at long wavelengths; in size", "refractive index: RPBE, of the electrons alone, at long wavelengths"], "in_general": "Perturbation theory gives the electronic permittivity and, except in most magnets, the Born charges. Where it can't take the ground state's functional, another stands in. Harmonic vibrations give the ions' part. Against measurements, r²SCAN's electronic permittivity was typically 5% off (HSE06's 2%), at worst 31% high or 66% low, and the top frequency 3%. Across 120 crystals, r²SCAN's static permittivity was typically 4% off below 20, and 21% above. Our DFT code gives the electrons' response and force constants. A repeat uses VASP. Our own scripts take slopes where runs give only forces or Berry phases, impose symmetry and sum rules, find the modes, and apply Gonze and Lee's formulas.", "caveats": ["In our tests r²SCAN's ε∞ was 7% above measurement in GaAs, but 29% in Cu₂O, whose band edge has d states.", "Our PAW files hold the 4f electrons of Tm in the core, as those of a trivalent ion, so its 4f moments and levels are left out unless a method treats that shell by name."]}, "notes": ["Our DFT code calculated the response to a field and the vibrations at Γ by perturbation theory in RPBE, for the relaxed crystal, in its magnetic order."], "caution": "Some of these results are doubtful; see the notes after them.", "values": {"electronic_permittivity": 10.14, "static_permittivity": 55.1, "refractive_index": 3.185, "birefringence": 0.186, "lowest_optical_vibration_at_Γ_in_cm⁻¹": 57, "highest_vibration_at_Γ_without_the_longitudinal_shift_in_cm⁻¹": 537, "highest_vibration_at_Γ_with_the_longitudinal_shift_in_cm⁻¹": 554}, "structure": {"cell": {"a": 5.643, "b": 7.722, "c": 5.272}, "sites": [["Tm", "4c", 0.0735, 0.25, 0.4769], ["Fe", "4a", 0, 0, 0], ["O", "4c", 0.4524, 0.25, 0.6244], ["O", "8d", 0.1925, 0.5636, 0.6927]], "relaxed_in": "RPBE", "starting_structure": "a measured one from the Crystallography Open Database"}, "notes_on_the_results": {"notes": ["Electronic permittivity ε∞, with the ions held: 10.92 along a, 9.73 along b and 9.78 along c, with a mean of 10.14. Well below the gap and above the vibrations, the mean gives a refractive index of 3.185, and the birefringence is 0.186. In RPBE, whose gaps are usually too narrow, the least direct gap is only 0.73 eV, so the index and the figures that follow from it may be too large. In our tests r²SCAN's ε∞ was 7% above measurement in GaAs, but 29% in Cu₂O, whose band edge has d states.", "Born charges in e, as means over directions: Tm +3.82 (principal values +3.54, +3.68 and +4.25), Fe +4.85, O1 −2.88 (principal values −3.66, −2.94 and −2.05), O2 −2.89 (principal values −3.94, −2.51 and −2.23).", "Static permittivity, with the ions free and the cell held: 51.1 along a, 68.1 along b and 46.0 along c, with a mean of 55.1. Of the 44.9 that the ions add to the mean, 11.5 comes from the vibration at 115 cm⁻¹ (kinetic energy 74% O and 22% Tm), 6.93 from that at 194 cm⁻¹ (67% O, 22% Fe and 11% Tm) and 6.17 from that at 190 cm⁻¹ (65% Fe and 30% O). The lowest vibration that adds 0.1 or more is at 89 cm⁻¹ (76% Tm and 22% Fe), and adds 0.81. The polar vibrations' mean frequency, weighted by what each adds and taken over inverse squares, is 158 cm⁻¹.", "Optical vibrations at Γ, without the longitudinal shift, run from 57 to 537 cm⁻¹, and number 57. The lowest one's kinetic energy is 75% Tm and 15% O, and the highest one's 100% O. With the field that a long polar wave brings, the highest frequency in any direction is 554 cm⁻¹, and that vibration's kinetic energy is 87% O and 11% Fe."], "on_the_method": {"caveats": ["In RPBE, whose gaps are usually too narrow, the least direct gap is only 0.73 eV, so the index and the figures that follow from it may be too large."]}}, "run_times": {"this_calculation": ["Our DFT code, RPBE DFPT Γ-point phonons, permittivity and Born charges with their ground state (20 atoms, 180 k-points, 720-point k-mesh for the field's response in a reduced basis, spin-polarised): 42 min on 16 vCPUs (AMD EPYC)."]}}